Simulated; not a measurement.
{"formula": "EuZnH4", "space_group": "Pnma", "property": "orbital make-up of the electronic states", "method": {"name": "r²SCAN, with Löwdin's projections of the states", "program": "our DFT code", "known_error": "In our tests on 61 crystals, our DFT code and VASP agreed within 0.05 eV on a centre and 1 point on a share nine times in ten, but another choice of orbitals often changes a share by 10 to 60% of itself, and typically moves a centre by 0.1 eV, or by 0.3 for an early metal's d and 0.7 for a metal's p."}, "notes": ["Our DFT code projects the states on free atoms' orbitals, made orthogonal by Löwdin's method, and our own script averages over energy, so counts and shares are approximate.", "A shell's centre is the mean energy of the middle 80% of its filled states, over all its element's atoms, and its marks are the means around their 10% and 90% points. Its count includes its share of the bonds, so a formally empty shell has one too.", "In our tests against measurement (in arXiv:1505.05245 and arXiv:2007.11150), r²SCAN put the d states of Zn and Cd 1.6 to 3.2 eV too high.", "Energies are from the valence-band top, and states are counted down to −12 eV, or −17 for Eu 5d and Zn 3d. A shell may have gaps between its marks, so its centre is a mean and needn't be a level. Weight in a distant band can pull a mark far out, and the centre too.", "The shares of the highest filled and the lowest empty state are means over any states that are degenerate with them. Those within 0.3 eV can differ, since a flatter band nearby can outweigh that state.", "The rest of the states lies in shells that aren't named, such as most elements' outer s, or in no orbital, as between the atoms. Most metals' empty p shells aren't projected on, so their neighbours' counts and shares take in part of that weight.", "The d shell of Eu is wide enough to take in part of the neighbours' states, so its weight in the filled states can be too high.", "These states are calculated without spin–orbit coupling, which would split Eu 4f.", "The remaining notes are on the crystal's structure and ground state.", "r²SCAN can make the volume of a compound of divalent Eu 5% too small.", "r²SCAN puts europium's filled 4f states too high, so the real gap may be much wider than r²SCAN's.", "r²SCAN can choose the wrong magnetic order, or give one to a crystal that really has none."], "values": {"filled_shells": {"Eu 5d": {"electrons_per_atom": 1.6, "centre_eV": -4.73, "lower_mark_eV": -8.0, "upper_mark_eV": -2.4}, "Eu 4f": {"electrons_per_atom": 6.9, "centre_eV": -0.2, "lower_mark_eV": -0.3, "upper_mark_eV": -0.1}, "Zn 3d": {"electrons_per_atom": 9.9, "centre_eV": -8.23, "lower_mark_eV": -8.6, "upper_mark_eV": -7.2}, "H 1s": {"electrons_per_atom": 1.3, "centre_eV": -5.07, "lower_mark_eV": -8.5, "upper_mark_eV": -3.0}}, "shares_within_0.3_eV_of_the_valence_band_top_percent": {"Eu 4f": 98, "Eu 5d": 1}, "shares_within_0.3_eV_of_the_conduction_band_bottom_percent": {"Eu 5d": 65, "Eu 4f": 16, "H 1s": 6, "Zn 3d": 1, "the rest": 13}, "shares_of_the_highest_filled_state_percent": {"Eu 4f": 92, "H 1s": 5, "Eu 5d": 1, "the rest": 2}, "shares_of_the_lowest_empty_state_percent": {"Eu 5d": 63, "Eu 4f": 23, "H 1s": 3, "Zn 3d": 1, "the rest": 9}, "other_spins_edge_below_the_valence_band_top_eV": 2.5, "other_spins_edge_above_the_conduction_band_bottom_eV": 0.21, "top_and_bottom_have_opposite_spins": false}, "structure": {"cell": {"a": 8.299, "b": 4.899, "c": 6.545}, "sites": [["Eu", "4c", 0.1862, 0.25, 0.1524], ["Zn", "4c", 0.0509, 0.25, 0.6816], ["H", "4c", 0.1962, 0.25, 0.5174], ["H", "4c", 0.3604, 0.25, 0.8645], ["H", "8d", 0.0838, 0.5144, 0.8317]], "relaxed_in": "r²SCAN", "starting_structure": "a guess, made by putting other elements into another crystal's structure, and relaxing or resizing it with learned potentials"}, "ground_state": {"method": "r²SCAN", "program": "our DFT code", "energy_above_hull_meV_per_atom": 0, "magnetic_order": "ferromagnetic"}, "run_times": {"this_property": ["Our DFT code, r²SCAN single point with density of states (24 atoms, 120 k-points, 756-point k-mesh for the density of states, spin-polarised): 39 s on 16 vCPUs (AMD EPYC)."]}}